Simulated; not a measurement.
{"formula": "Ba(NH3)2Se2", "space_group": "P-1", "property": "effective masses", "method": {"name": "r²SCAN+rVV10 without spin–orbit coupling or phonons, as the bare bands' conductivity masses, averaged over each edge's carriers at 300 K", "program": "The DFT code and BoltzTraP2 26.3.1", "known_error": "In our tests against HSE06 with spin–orbit coupling, r²SCAN's mean masses were 8% off for the electrons of 12 semiconductors and 13% off for the holes of nine, which were mostly too light."}, "notes": ["The layers lie in the ab plane.", "A carrier's mass is the harmonic mean over directions.", "The distance to the next band is the least at one k-point, among the states within 0.1 eV of the edge.", "Coordinates of k are in the reciprocal axes of the conventional cell.", "The remaining notes are on the crystal's structure and ground state.", "The gap in r²SCAN+rVV10 is typically 20 to 30% too narrow, by our tests."], "caution": "The crystal's structure or ground state is in some doubt; see the notes after the results.", "values": {"electron_mass_mₑ": 0.7, "electron_masses_by_direction_mₑ": {"at 11° from the normal to the ab plane": 0.53, "at 12° from b": 0.78, "at 11° from a": 0.9}, "electron_mass_within_layers_mₑ": 0.83, "electron_density_of_states_mass_mₑ": 0.7, "effective_density_of_conduction_states_at_300_K_per_cm3": 1.5e+19, "conduction_bottom_at": "zone-boundary point k = (0, 0, 0.5)", "distance_to_the_next_conduction_band_eV": 0.36, "hole_mass_mₑ": 1.4, "hole_masses_by_direction_mₑ": {"along b": 0.68, "at 2° from a": 1.6, "at 2° from the normal to the ab plane": 18}, "hole_mass_within_layers_mₑ": 0.95, "hole_density_of_states_mass_mₑ": 4.1, "effective_density_of_valence_states_at_300_K_per_cm3": 2.1e+20, "valence_top_at": "zone-boundary point k = (0.5, 0, 0)", "distance_to_the_next_valence_band_eV": 0.33}, "structure": {"cell": {"a": 4.568, "b": 4.553, "c": 7.868, "alpha": 81.77, "beta": 74.03, "gamma": 90.12}, "sites": [["Ba", "1a", 0, 0, 0], ["N", "2i", 0.2072, 0.1844, 0.6016], ["H", "2i", 0.0933, 0.3745, 0.6208], ["H", "2i", 0.1927, 0.132, 0.4827], ["H", "2i", 0.4298, 0.2386, 0.5862], ["Se", "2i", 0.435, 0.4387, 0.1587]], "relaxed_in": "r²SCAN+rVV10", "starting_structure": "a calculated one from the Alexandria database"}, "ground_state": {"method": "r²SCAN+rVV10", "program": "dft", "energy_above_hull_meV_per_atom": 10, "magnetic_order": "none"}, "notes_on_the_results": {"notes": ["The remaining notes are on the crystal's structure and ground state.", "The crystal's relaxation moved far from the starting structure."]}, "run_times": {"this_property": ["r²SCAN+rVV10 single point with band energies, 5 runs (11 atoms, 72 k-points): from 8 s (bands at 309 k-points) to 17 s (bands at 320 k-points) on 16 vCPUs, summing to 57 s.", "r²SCAN+rVV10 single point with band energies (11 atoms, 72 k-points, bands at 1 k-point): 6 s on 4 vCPUs (AMD EPYC).", "BoltzTraP2, band interpolation and Boltzmann transport (11 atoms, 4 bands, 700 irreducible k-points): 12 s on 4 vCPUs (AMD EPYC).", "Together these used 16 vCPU-minutes."]}}